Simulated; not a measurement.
{"formula": "C24H21F2NO3", "space_group": "P1", "property": "orbital make-up of the electronic states", "method": {"name": "r²SCAN+rVV10, with Löwdin's projections of the states", "program": "our DFT code", "known_error": "In our tests on 61 crystals, our DFT code and VASP agreed within 0.05 eV on a centre and 1 point on a share nine times in ten, but another choice of orbitals often changes a share by 10 to 60% of itself, and typically moves a centre by 0.1 eV, or by 0.3 for an early metal's d and 0.7 for a metal's p."}, "notes": ["Our DFT code projects the states on free atoms' orbitals, made orthogonal by Löwdin's method, and our own script averages over energy, so counts and shares are approximate.", "A shell's centre is the mean energy of the middle 80% of its filled states, over all its element's atoms, and its marks are the means around their 10% and 90% points. Its count includes its share of the bonds, so a formally empty shell has one too.", "Energies are from the valence-band top, and states are counted down to −12 eV. A shell may have gaps between its marks, so its centre is a mean and needn't be a level. Weight in a distant band can pull a mark far out, and the centre too.", "The shares of the highest filled and the lowest empty state are means over any states that are degenerate with them. Those within 0.3 eV can differ, since a flatter band nearby can outweigh that state.", "The rest of the states lies in shells that aren't named, such as most elements' outer s, or in no orbital, as between the atoms.", "The remaining notes are on the crystal's structure and ground state.", "In a crystal of molecules, the gap in r²SCAN+rVV10 was typically 35 to 45% narrower than by G₀W₀ in our tests."], "caution": "Some of these results are doubtful; see the notes after them.", "values": {"filled_shells": {"C 2p": {"electrons_per_atom": 2.8, "centre_eV": -4.95, "lower_mark_eV": -9.6, "upper_mark_eV": -1.0}, "H 1s": {"electrons_per_atom": 0.7, "centre_eV": -5.8, "lower_mark_eV": -10.1, "upper_mark_eV": -2.7}, "O 2p": {"electrons_per_atom": 4.6, "centre_eV": -4.1, "lower_mark_eV": -8.7, "upper_mark_eV": -0.9}, "N 2p": {"electrons_per_atom": 3.7, "centre_eV": -6.16, "lower_mark_eV": -10.6, "upper_mark_eV": -1.1}, "F 2p": {"electrons_per_atom": 5.3, "centre_eV": -5.98, "lower_mark_eV": -9.1, "upper_mark_eV": -3.2}}, "shares_within_0.3_eV_of_the_valence_band_top_percent": {"C 2p": 74, "O 2p": 18, "N 2p": 3, "H 1s": 2, "F 2p": 1, "the rest": 1}, "shares_within_0.3_eV_of_the_conduction_band_bottom_percent": {"C 2p": 84, "O 2p": 6, "H 1s": 1, "N 2p": 1, "F 2p": 1, "the rest": 7}, "shares_of_the_highest_filled_state_percent": {"C 2p": 77, "O 2p": 19, "H 1s": 2, "N 2p": 1, "the rest": 2}, "shares_of_the_lowest_empty_state_percent": {"C 2p": 82, "O 2p": 7, "H 1s": 2, "F 2p": 1, "N 2p": 1, "the rest": 7}}, "structure": {"cell": {"a": 5.932, "b": 7.43, "c": 11.054, "alpha": 72.11, "beta": 88.83, "gamma": 87.02}, "sites": [["C", "1a", 0, 0, 0], ["C", "1a", 0.0102, 0.6118, 0.2632], ["C", "1a", 0.0716, 0.6303, 0.4749], ["C", "1a", 0.1461, 0.5779, 0.3694], ["C", "1a", 0.1777, 0.77, 0.8589], ["C", "1a", 0.2022, 0.3619, 0.66], ["C", "1a", 0.2121, 0.9083, 0.0293], ["C", "1a", 0.2165, 0.5727, 0.5915], ["C", "1a", 0.2481, 0.1284, 0.3119], ["C", "1a", 0.2639, 0.4273, 0.8643], ["C", "1a", 0.2725, 0.6406, 0.7868], ["C", "1a", 0.3, 0.7956, 0.9584], ["C", "1a", 0.3138, 0.0677, 0.4384], ["C", "1a", 0.3446, 0.308, 0.779], ["C", "1a", 0.3868, 0.2417, 0.2179], ["C", "1a", 0.4108, 0.3739, 0.9815], ["C", "1a", 0.5201, 0.1205, 0.4689], ["C", "1a", 0.5941, 0.2929, 0.252], ["C", "1a", 0.6608, 0.2319, 0.3787], ["C", "1a", 0.7219, 0.7574, 0.3661], ["C", "1a", 0.8004, 0.7012, 0.2644], ["C", "1a", 0.8591, 0.7204, 0.4725], ["C", "1a", 0.8778, 0.9784, 0.8997], ["C", "1a", 0.9659, 0.863, 0.8306], ["H", "1a", 0.0658, 0.5725, 0.1805], ["H", "1a", 0.025, 0.3316, 0.6838], ["H", "1a", 0.087, 0.4013, 0.8913], ["H", "1a", 0.0878, 0.0875, 0.2855], ["H", "1a", 0.1384, 0.271, 0.0863], ["H", "1a", 0.2087, -0.0206, 0.5122], ["H", "1a", 0.2587, 0.2818, 0.5965], ["H", "1a", 0.312, 0.5085, 0.3702], ["H", "1a", 0.3071, 0.9248, 0.1075], ["H", "1a", 0.335, 0.1576, 0.83], ["H", "1a", 0.394, 0.6024, 0.5641], ["H", "1a", 0.4508, 0.6699, 0.762], ["H", "1a", 0.4673, 0.7286, 0.9806], ["H", "1a", 0.5218, 0.3358, 0.7536], ["H", "1a", 0.5567, 0.8282, 0.3613], ["H", "1a", 0.7001, 0.3826, 0.1804], ["H", "1a", 0.7127, 0.0493, 0.877], ["H", "1a", 0.8198, 0.272, 0.4069], ["H", "1a", 0.7898, 0.193, 0.0335], ["H", "1a", 0.801, 0.7619, 0.554], ["H", "1a", 0.8688, 0.8459, 0.7534], ["O", "1a", 0.1439, 0.6791, 0.6738], ["O", "1a", 0.6182, 0.3869, 0.9723], ["O", "1a", 0.9189, 0.1072, 0.0732], ["N", "1a", 0.3001, 0.3073, 0.0935], ["F", "1a", 0.5867, 0.0603, 0.592], ["F", "1a", 0.6656, 0.7344, 0.1621]], "relaxed_in": "r²SCAN+rVV10", "starting_structure": "a measured one from the Crystallography Open Database"}, "ground_state": {"method": "r²SCAN+rVV10", "program": "our DFT code", "energy_above_hull_meV_per_atom": 212, "magnetic_order": "none"}, "notes_on_the_results": {"notes": ["What a shell has below the lowest energy that is counted, as in the 2s bands of N, O and F, is left out, so its count can be short. That limit may run through a band here, so the marks and centres of H 1s and N 2p may depend on it.", "The remaining notes are on the crystal's structure and ground state.", "Its volume ends 7% smaller than in the measured structure from which it began. The calculation leaves out thermal and zero-point expansion."]}, "run_times": {"this_property": ["Our DFT code, r²SCAN+rVV10 single point with density of states (51 atoms, 60 k-points, 480-point k-mesh for the density of states): 3.2 min on 16 vCPUs (AMD EPYC)."]}}